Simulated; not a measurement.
{"title": "First ligand exchange, on β-Si₃N₄(0001) with 6.0 NH₂ and 6.0 NH per nm²: BF₃ binds at N–H and loses F as HF", "sort": "first ligand exchange", "process": "Steps of this sort occur in a precursor's half-cycle of atomic layer deposition. These molecules and this surface are one of many combinations that were calculated for comparison, and need not be a working process.", "equation": "N–H* + BF₃ → N–BF₂* + HF", "notation": "A star marks what is bound to the surface.", "surface": "β-Si₃N₄(0001) with 6.0 NH₂ and 6.0 NH per nm²", "molecules": ["BF₃, boron trifluoride", "HF, hydrogen fluoride"], "series": [{"series": "on several surfaces: BF₃ binds at X–H and loses F as HF", "what_changes": "the surface", "here": "β-Si₃N₄(0001) with 6.0 NH₂ and 6.0 NH per nm²"}, {"series": "on β-Si₃N₄(0001) with 6.0 NH₂ and 6.0 NH per nm²: BL₃ binds at N–H and loses L as HL", "what_changes": "the ligand L", "here": "F"}], "method": {"slab": "The slab was cut from the bulk crystal, with five atomic planes. Its lowest layers are held at the bulk's places, and their cut bonds are capped with H. Its top was annealed with the learned potential PET-MAD-S 1.6, and r²SCAN+rVV10 then chose among several forms. The cell has r²SCAN+rVV10's own lattice constants. The crystal's own narrow channels run straight through the slab, to its held back. For this record DFT relaxed all but the 60 held atoms of the slab's 159 (Si₄₅N₆₉H₄₅), in a periodic cell of 13.16 by 13.16 Å at 120° (1.50 nm²) that is 22.5 Å high. Any DFT that went into making the slab beforehand, as for its lattice constants, was done in our DFT code, another plane-wave PAW code.", "dft": "Plane-wave PAW DFT in VASP 6.6.1, with a cutoff of 500 eV, the Γ point alone, Gaussian smearing of 0.01 eV and a dipole correction. Each gas is one molecule in a box, at the same cutoff. The PAW datasets are VASP's B_GW, F_GW_new, H_GW, N_GW_new and Si, whose projectors are applied in real space on slabs. Structures were converged on r²SCAN+rVV10's own forces, to 0.03 eV/Å unless a doubt says otherwise, by our optimiser, in which a learned potential only chooses the next point. Each energy is then a single point from a fresh start, with its total moment held at a whole number. Where a closed shell on a slab had orbitals that polarise easily, or a narrow gap, a start with opposed moments was tried too, and a triplet if that won, if the gap was narrow or, in r²SCAN+rVV10, if one atom had filled and empty levels close together. A molecule with a small gap was tried at other total moments. Other methods began from r²SCAN+rVV10's moments, and on a slab kept an open shell's total. The lowest state is given, and that search can miss a lower one. The values in HSE06-D3(BJ), rev-vdW-DF2 and RPBE are such single points on r²SCAN+rVV10's structures, and not those methods' own minima or saddles. RPBE has no dispersion term, so can put a state that dispersion binds, as it does a large adsorbed molecule, far too high. Short launches in RPBE start each run, seed its spins, and print the charges of r²SCAN+rVV10's orbitals, which they then hold still. Their energies and forces, of which VASP can warn, aren't used.", "search": "Paths were searched with the potential PET-MAD (PET-MAD-S 1.6, learned from r²SCAN without spin), with D3(BJ) added. From 16 choices of reacting atoms it relaxed 197 poses with the bonds half made, tried to climb from 32 of them to saddles, and drove the bonds from 20 other starts, and found 35 paths, repeats included. The choices were of these sorts: at an NH₂ bonded to one Si, with that group's own hydrogen; at an NH₂ bonded to one Si, with the proton brought to an NH bonded to two Si; at an NH₂ bonded to one Si, with the proton brought to an NH₂ bonded to one Si; at an NH bonded to two Si, with that group's own hydrogen; at an NH bonded to two Si, with the proton brought to an NH₂ bonded to one Si; at an NH bonded to two Si, with the proton brought to an NH bonded to two Si. A second learned potential made 157 further searches for saddles and relaxed 200 poses of the adsorbed gas. The path that is given began as the second potential's proposal. 8 of the lowest paths were then tried in DFT. The record gives one that runs downhill from the gas if there is one, and otherwise the lowest, preferring those without side reactions. Each saddle has a negative curvature in DFT, and was followed down on both sides. A lower path, or another reaction altogether, may exist. Any barrier between the gas and the path's start wasn't searched for in DFT.", "clusters": "A value “on a cluster” is the slab's in HSE06-D3(BJ), plus the named method's less HSE06-D3(BJ)'s on H11BF3N3Si3, which is cut from each structure around the reacting atoms, with H on its 8 cut bonds. A gas is its own cluster. Those runs are PySCF's, all-electron and scalar-relativistic (X2C), with density fitting and no counterpoise correction. The functionals are in x2c-TZVPPall with added diffuse functions, and the VV10 and rVV10 terms are evaluated on densities that were converged without them. CCSD(T) is on restricted Hartree–Fock orbitals in x2c-TZVPPall, with a frozen core, and without the empty natural orbitals that MP2 and HSE06 hardly fill. MP2 adds those orbitals and the step to x2c-QZVPPall with diffuse functions, without extrapolating. Whatever the cluster leaves out, such as most of a molecule's binding by dispersion, stays the hybrid's. As a test of the cut, the change from r²SCAN+rVV10 to HSE06-D3(BJ) in the barrier differs by 0.04 eV between cluster and slab, or 2% of that value. In six other cases, ωB97M-V's values on a cluster lay a mean 0.07 eV (6%) from its values on the whole slab in our DFT code, mostly binding more, and 0.19 eV (25%) for one adsorption.", "zero_point_terms": "They are harmonic, from the vibrations of 12 atoms at and around the reacting bonds, with all the others held. Each is for r²SCAN+rVV10's own states, and needn't suit a method whose value is between others. DFT's are from central differences of 0.03 Å, which soften the turning of an X–H, so that a free H₂'s or HF's reads up to about 200i cm⁻¹. "}, "known_errors": ["This sort of step missed our check against measurements. Against 4 measured apparent activation energies, of silanes with silica's OH and of water with Al–CH₃, with zero-point terms added, r²SCAN+rVV10 was off by 0.27 eV on average (31% of their mean size), and too low in 2. On the same structures the error was 0.26 eV (30%) in HSE06-D3(BJ), 0.28 eV (33%) in rev-vdW-DF2, 0.48 eV (56%) in RPBE. Of 5 differences over 0.3 eV between those cases, r²SCAN+rVV10 had the right sign in 3, and was off by 0.45 eV (55%) on average. One reference was measured in supercritical CO₂, and one is our slope through two measured rates. No barrier of a metal precursor, or on a nitride, was checked. As a rough test of energies, one molecule's ligand exchanges in r²SCAN+rVV10 released this share of a whole cycle's measured heat, which includes the film's condensation: 72% for Al₂O₃. These checks, and any counts of repeated searches, are from calculations in our DFT code, another code. On our DFT code's structures for 81 cases, VASP's barriers and energies differed from that code's by a mean 0.016 eV in r²SCAN+rVV10 (1.4% of their mean size), by 0.009 eV or less in HSE06-D3(BJ) and RPBE (under 1%), and by 0.031 eV in rev-vdW-DF2 (3%). In the 38 quickest of 64 cases that were repeated whole, r²SCAN+rVV10's values differed by a median 0.013 eV (1%). But three of those searches ended with another path or site, and had values up to fourfold, or 1.5 eV, apart.", "In 97 random steps of this kind, searched with one potential, a second search with twice the tries found a path more than 0.1 eV lower, or one with no barrier, in 16, where barriers averaged 0.9 eV. Three slower ones hadn't ended, and neither search can find a mechanism that wasn't among its routes.", "In our DFT code, a finer k-mesh moved barriers and reaction energies by under 0.01 eV on average (under 1%), and by 0.17 eV at most.", "Energies are electronic ones, extrapolated to no smearing, with no zero-point, thermal or entropy terms and no spin–orbit coupling. They hold for this slab and coverage, and the slab's size wasn't varied for this case."], "doubts": ["Some of these results are doubtful; see the notes after them."], "reacting_bonds": {"site_and_mechanism": "at an NH₂ bonded to one Si, with the proton brought to an NH bonded to two Si", "bonds_to_form": ["B160–N134"], "bonds_to_break": ["N134–H137", "B160–F161"], "pairs_that_the_search_drew_together": ["H137–F161", "H137–N104"]}, "outcome": "One saddle was found on the path.", "values": [{"quantity": "barrier", "definition": "The energy of the saddle less that of the adsorbed complex. The path itself starts 0.07 eV above the latter, and no barrier between those two was calculated.", "eV": {"r²SCAN+rVV10": 1.62, "CCSD(T) on a cluster": 1.81, "HSE06-D3(BJ)": 1.74, "rev-vdW-DF2": 1.6, "RPBE": 1.85, "ωB97M-V on a cluster": 1.73}, "agreement": "The slab's 3 methods with dispersion span 0.14 eV, or 9% of r²SCAN+rVV10's value.", "zero_point_term_to_add_eV": {"r²SCAN+rVV10": -0.13}}, {"quantity": "saddle's energy from the gas", "definition": "The energy of the saddle less that of the reactants apart. It's negative where the saddle lies below the gas's level.", "eV": {"r²SCAN+rVV10": 0.15, "CCSD(T) on a cluster": 0.42, "HSE06-D3(BJ)": 0.29, "rev-vdW-DF2": 0.24, "RPBE": 1.06, "ωB97M-V on a cluster": 0.31}, "agreement": "The slab's 3 methods with dispersion agree on the sign, and span 0.14 eV, or 93% of r²SCAN+rVV10's value. RPBE, without dispersion, has the same sign as r²SCAN+rVV10.", "zero_point_term_to_add_eV": {"r²SCAN+rVV10": -0.04}}, {"quantity": "reverse barrier", "definition": "The energy of the saddle less that of the path's end.", "eV": {"r²SCAN+rVV10": 0.43, "CCSD(T) on a cluster": 0.57, "HSE06-D3(BJ)": 0.56, "rev-vdW-DF2": 0.5, "RPBE": 0.82, "ωB97M-V on a cluster": 0.49}, "agreement": "The slab's 3 methods with dispersion span 0.13 eV, or 30% of r²SCAN+rVV10's value.", "zero_point_term_to_add_eV": {"r²SCAN+rVV10": -0.05}}, {"quantity": "adsorption energy", "definition": "The energy of the adsorbed complex less that of the reactants apart. It's negative where the gas binds. In that state N134–B160 formed already, though none of the step's bonds has parted. Places near the reacting sites were searched, and DFT also began from the lowest pose of a separate search over the whole face.", "eV": {"r²SCAN+rVV10": -1.48, "CCSD(T) on a cluster": -1.39, "HSE06-D3(BJ)": -1.45, "rev-vdW-DF2": -1.36, "RPBE": -0.79, "ωB97M-V on a cluster": -1.41}, "agreement": "The slab's 3 methods with dispersion agree on the sign, and span 0.12 eV, or 8% of r²SCAN+rVV10's value. RPBE, without dispersion, has the same sign as r²SCAN+rVV10.", "zero_point_term_to_add_eV": {"r²SCAN+rVV10": 0.09}}, {"quantity": "reaction energy", "definition": "The energy of the products apart less that of the reactants apart. It's negative where the step releases energy. The surface after was relaxed from this path's end, and may not be in its lowest form.", "eV": {"r²SCAN+rVV10": 0.04, "CCSD(T) on a cluster": 0.02, "HSE06-D3(BJ)": -0.03, "rev-vdW-DF2": 0.0, "RPBE": 0.19, "ωB97M-V on a cluster": 0.02}, "agreement": "The slab's 3 methods with dispersion lie on both sides of zero, and span 0.07 eV. RPBE, without dispersion, has the same sign as r²SCAN+rVV10.", "zero_point_term_to_add_eV": {"r²SCAN+rVV10": -0.06}}, {"quantity": "reaction energy before anything leaves", "definition": "The energy of the path's end less that of the reactants apart.", "eV": {"r²SCAN+rVV10": -0.28, "CCSD(T) on a cluster": -0.15, "HSE06-D3(BJ)": -0.26, "rev-vdW-DF2": -0.26, "RPBE": 0.24, "ωB97M-V on a cluster": -0.18}, "agreement": "The slab's 3 methods with dispersion agree on the sign, and span 0.02 eV, or 7% of r²SCAN+rVV10's value. RPBE, without dispersion, has the opposite sign to r²SCAN+rVV10.", "zero_point_term_to_add_eV": {"r²SCAN+rVV10": 0.01}}, {"quantity": "desorption energy of what leaves", "definition": "The energy of the products apart less that of the path's end. It includes the surface's relaxation afterwards, and no barrier to it was searched for.", "eV": {"r²SCAN+rVV10": 0.32, "CCSD(T) on a cluster": 0.18, "HSE06-D3(BJ)": 0.23, "rev-vdW-DF2": 0.26, "RPBE": -0.05, "ωB97M-V on a cluster": 0.19}, "agreement": "The slab's 3 methods with dispersion agree on the sign, and span 0.09 eV, or 28% of r²SCAN+rVV10's value. RPBE, without dispersion, has the opposite sign to r²SCAN+rVV10.", "zero_point_term_to_add_eV": {"r²SCAN+rVV10": -0.07}}], "rate_constants": {"about": "log₁₀ of rates in s⁻¹ over one saddle at one site, by harmonic transition-state theory. Each takes its method's energies, and r²SCAN+rVV10's quantum vibrations of the atoms that the zero-point terms cover, with those under 50 cm⁻¹ raised to that. The spread is that of the methods with dispersion. It isn't the whole error, since tunnelling, other paths, anharmonic motion and the other atoms' entropy are left out. None is given where a barrier is too low for the theory, or from a molecule that the method binds by under 3kT. They haven't been checked against measurements, and aren't rates of growth or etching.", "tables": [{"of": "From the gas over the saddle. It's for a free site and an ideal gas at 1 Torr, and holds while adsorbed molecules mostly desorb again. None is given where they would mostly fill the site.", "rates": [{"celsius": 300, "log10_per_second": {"r²SCAN+rVV10": null, "CCSD(T) on a cluster": -2.7, "HSE06-D3(BJ)": null, "rev-vdW-DF2": -1.1, "RPBE": -8.3, "ωB97M-V on a cluster": -1.7}}, {"celsius": 400, "log10_per_second": {"r²SCAN+rVV10": -0.1, "CCSD(T) on a cluster": -2.1, "HSE06-D3(BJ)": -1.2, "rev-vdW-DF2": -0.8, "RPBE": -6.9, "ωB97M-V on a cluster": -1.3}, "spread_in_decades": 2.0}]}, {"of": "From the adsorbed complex over the saddle. The molecule can desorb instead, so this doesn't rank gases by how readily they react.", "rates": [{"celsius": 100, "log10_per_second": {"r²SCAN+rVV10": -7.9, "CCSD(T) on a cluster": -10.4, "HSE06-D3(BJ)": -9.5, "rev-vdW-DF2": -7.6, "RPBE": -10.9, "ωB97M-V on a cluster": -9.2}, "spread_in_decades": 2.8}, {"celsius": 200, "log10_per_second": {"r²SCAN+rVV10": -3.5, "CCSD(T) on a cluster": -5.5, "HSE06-D3(BJ)": -4.8, "rev-vdW-DF2": -3.3, "RPBE": -6.0, "ωB97M-V on a cluster": -4.6}, "spread_in_decades": 2.2}, {"celsius": 300, "log10_per_second": {"r²SCAN+rVV10": -0.7, "CCSD(T) on a cluster": -2.4, "HSE06-D3(BJ)": -1.8, "rev-vdW-DF2": -0.5, "RPBE": -2.7, "ωB97M-V on a cluster": -1.6}, "spread_in_decades": 1.9}, {"celsius": 400, "log10_per_second": {"r²SCAN+rVV10": 1.3, "CCSD(T) on a cluster": -0.1, "HSE06-D3(BJ)": 0.4, "rev-vdW-DF2": 1.4, "RPBE": -0.4, "ωB97M-V on a cluster": 0.5}, "spread_in_decades": 1.5}]}, {"of": "Backwards from the path's end over the saddle. The molecule can desorb instead, so this doesn't rank gases by how readily they react.", "rates": [{"celsius": 100, "log10_per_second": {"r²SCAN+rVV10": 6.4, "CCSD(T) on a cluster": 4.4, "HSE06-D3(BJ)": 4.6, "rev-vdW-DF2": 5.4, "RPBE": null, "ωB97M-V on a cluster": 5.5}, "spread_in_decades": 2.0}, {"celsius": 200, "log10_per_second": {"r²SCAN+rVV10": 7.4, "CCSD(T) on a cluster": null, "HSE06-D3(BJ)": 6.0, "rev-vdW-DF2": 6.6, "RPBE": null, "ωB97M-V on a cluster": 6.7}}, {"celsius": 300, "log10_per_second": {"r²SCAN+rVV10": 8.1, "CCSD(T) on a cluster": null, "HSE06-D3(BJ)": 6.9, "rev-vdW-DF2": 7.4, "RPBE": null, "ωB97M-V on a cluster": null}}, {"celsius": 400, "log10_per_second": {"r²SCAN+rVV10": 8.6, "CCSD(T) on a cluster": null, "HSE06-D3(BJ)": null, "rev-vdW-DF2": 8.0, "RPBE": null, "ωB97M-V on a cluster": null}}]}]}, "notes": ["A separate search over sites and conformers found no product of this equation alone that lies more than 0.05 eV below this path's.", "HSE06-D3(BJ)'s exact exchange is on VASP's coarser grid (PRECFOCK = Fast). "], "states": {"about": "All of these are r²SCAN+rVV10's, unless a key names another method. An atom's number is its place in the cell, and a bonded neighbour is any atom within about 1.3 times the sum of the covalent radii, which at a saddle can be a mere contact. Energies count from the surface before the step, with any arriving gas far away. An imaginary wavenumber is from DFT's curvature along a direction that the optimiser's model gave, so its size is roughly a lower limit. Stiff vibrations are the harmonic ones above 1300 cm⁻¹, of the atoms around the reacting bonds alone. A slab's gap and edges are those of the whole thin slab at its k-points, surface states and underside included, so they aren't the material's own. Where a molecule has no bound empty level, its LUMO is a state of its box. The dipole is the whole cell's, and is positive where its positive end is on top. Bader's charges are from VASP's smooth valence density, in basins that critic2 found, and in tests lay up to 0.23 e from those of our DFT code (about 6% of Si's, and 10% of H's). ", "in_order": [{"state": "the surface before the step", "is": "a minimum", "lengths_Å": {"N134–H137": 1.01, "H137–N104": 3.8}, "stiff_vibrations_per_cm": [1528, 3392, 3502, 3602], "bonded_neighbours_Å": {"N104": "H128 1.02, Si68 1.71, Si91 1.71", "N134": "H140 1.01, H137 1.01, Si86 1.73", "H137": "N134 1.01"}, "bader_charges_e": {"N104": -2.02, "N134": -1.67, "H137": 0.43}, "gap_eV": {"r²SCAN+rVV10": 3.71, "HSE06-D3(BJ)": 4.15}, "band_edges_from_the_vacuum_eV": {"r²SCAN+rVV10": {"highest_filled": -4.24, "lowest_empty": -0.53}, "HSE06-D3(BJ)": {"highest_filled": -4.86, "lowest_empty": -0.71}}, "dipole_e_Å": 0.75}, {"state": "the arriving gas", "is": "a molecule of BF₃", "lengths_Å": {"B160–F161": 1.31}, "stiff_vibrations_per_cm": [1435, 1436], "bonded_neighbours_Å": {"B160": "F161 1.31, F162 1.31, F163 1.31", "F161": "B160 1.31"}, "bader_charges_e": {"B160": 2.48, "F161": -0.83}, "homo_lumo_gap_eV": {"r²SCAN+rVV10": 10.2, "HSE06-D3(BJ)": 11.22}}, {"state": "the adsorbed complex", "is": "a minimum off the path, the lowest that was found with the gas whole, which may lie at another site", "energy_eV": -1.48, "lengths_Å": {"B160–F161": 1.38, "B160–N134": 1.62, "B160–Si86": 2.97}, "stiff_vibrations_per_cm": [1595, 3301, 3336, 3438], "bonded_neighbours_Å": {"Si86": "N97 1.69, N95 1.70, N80 1.72, N134 1.81", "N134": "H140 1.02, H137 1.03, B160 1.62, Si86 1.81", "B160": "F161 1.38, F162 1.39, F163 1.39, N134 1.62", "F161": "B160 1.38"}, "bader_charges_e": {"Si86": 3.1, "N134": -1.73, "B160": 2.45, "F161": -0.86, "sum over the atoms from the gas": -0.13}, "gap_eV": {"r²SCAN+rVV10": 4.16, "HSE06-D3(BJ)": 4.73}, "dipole_e_Å": -0.12}, {"state": "the path's start", "is": "a minimum", "energy_eV": -1.41, "lengths_Å": {"B160–N134": 1.61, "N134–H137": 1.04, "B160–F161": 1.39, "H137–F161": 2.41, "H137–N104": 1.82}}, {"state": "the saddle", "is": "a saddle", "energy_eV": 0.15, "lengths_Å": {"B160–N134": 1.42, "N134–H137": 2.32, "B160–F161": 1.92, "H137–F161": 1.07, "H137–N104": 1.46}, "angles_deg": {"H137–N134–B160": 73, "F161–B160–N134": 95}, "imaginary_wavenumber_per_cm": 244, "stiff_vibrations_per_cm": [1365, 1392, 1598, 3258, 3573], "bonded_neighbours_Å": {"N104": "H128 1.03, Si91 1.77, Si68 1.78", "N134": "H140 1.01, B160 1.42, Si86 1.74", "H137": "F161 1.07", "B160": "F163 1.34, F162 1.36, N134 1.42", "F161": "H137 1.07"}, "bader_charges_e": {"N104": -1.93, "N134": -1.97, "H137": 0.67, "B160": 2.41, "F161": -0.79}, "gap_eV": {"r²SCAN+rVV10": 4.08, "HSE06-D3(BJ)": 4.6}, "dipole_e_Å": 0.13}, {"state": "the path's end", "is": "a minimum", "energy_eV": -0.28, "lengths_Å": {"B160–N134": 1.41, "N134–H137": 1.76, "B160–F161": 2.94, "H137–F161": 0.96, "H137–N104": 3.38}, "stiff_vibrations_per_cm": [1360, 1431, 3168, 3270, 3302], "bonded_neighbours_Å": {"N104": "H128 1.03, Si68 1.72, Si91 1.73", "N134": "H140 1.03, B160 1.41, Si86 1.77", "H137": "F161 0.96", "B160": "F163 1.33, F162 1.34, N134 1.41", "F161": "H137 0.96"}, "bader_charges_e": {"N104": -2.02, "N134": -2.02, "H137": 0.74, "B160": 2.39, "F161": -0.81}, "gap_eV": {"r²SCAN+rVV10": 4.08, "HSE06-D3(BJ)": 4.64}, "dipole_e_Å": 0.15}, {"state": "the surface after the step", "is": "a minimum", "lengths_Å": {"B160–N134": 1.39}, "stiff_vibrations_per_cm": [1349, 1475, 3321, 3347], "bonded_neighbours_Å": {"N104": "H128 1.02, Si68 1.71, Si91 1.72", "N134": "H140 1.02, B160 1.39, Si86 1.74", "B160": "F163 1.34, F162 1.34, N134 1.39"}, "bader_charges_e": {"N104": -2.02, "N134": -2.03, "B160": 2.39}, "gap_eV": {"r²SCAN+rVV10": 3.97, "HSE06-D3(BJ)": 4.5}, "band_edges_from_the_vacuum_eV": {"r²SCAN+rVV10": {"highest_filled": -4.77, "lowest_empty": -0.8}, "HSE06-D3(BJ)": {"highest_filled": -5.38, "lowest_empty": -0.88}}, "dipole_e_Å": 0.31}, {"state": "the leaving gas", "is": "a molecule of HF", "lengths_Å": {"H137–F161": 0.92}, "stiff_vibrations_per_cm": [4046], "bonded_neighbours_Å": {"H137": "F161 0.92", "F161": "H137 0.92"}, "bader_charges_e": {"H137": 0.74, "F161": -0.74}, "homo_lumo_gap_eV": {"r²SCAN+rVV10": 9.72, "HSE06-D3(BJ)": 10.73}}]}, "structures": {"about": "Positions in Å of the reacting groups and the atoms that hold them, with the vacuum along +z. The slab is periodic in its plane, so two bonded atoms may be printed a cell apart. The minima and saddles are r²SCAN+rVV10's.", "the path's start": "Si68 2.68 7.39 11.54; Si86 1.53 9.85 12.97; Si91 1.14 5.16 13.02; N104 2.20 6.52 12.95; H128 3.01 6.36 13.55; N134 2.01 8.88 14.42; H137 1.91 7.89 14.12; H140 3.01 9.01 14.57; B160 1.27 9.03 15.85; F161 0.28 8.06 15.89; F162 0.71 10.30 15.93; F163 2.24 8.84 16.81", "the saddle": "Si68 2.63 7.41 11.58; Si86 1.61 9.87 13.01; Si91 1.09 5.05 13.00; N104 2.02 6.56 13.02; H128 2.82 6.41 13.66; N134 2.26 9.13 14.44; H137 1.08 7.19 13.96; H140 3.07 8.54 14.34; B160 1.48 8.82 15.59; F161 0.42 7.47 14.74; F162 0.46 9.64 15.94; F163 2.00 8.09 16.59", "the path's end": "Si68 2.68 7.39 11.55; Si86 1.52 9.83 13.00; Si91 1.15 5.16 13.02; N104 2.21 6.52 12.95; H128 3.04 6.33 13.54; N134 2.00 8.91 14.43; H137 0.63 8.29 15.35; H140 2.13 7.92 14.17; B160 2.61 9.32 15.63; F161 0.04 7.93 16.01; F162 2.50 10.57 16.10; F163 3.30 8.47 16.39"}, "notes_on_the_results": {"doubts": ["Another proposed path, which might be lower, came to nothing in DFT. It reacted in another way first."]}, "run_times": ["search for the step's paths with the learned potential PET-MAD and D3(BJ) (163 atoms): 10,160 s on 16 vCPUs (AMD EPYC).", "first guesses at the step's saddles with the learned potential PET-MAD and D3(BJ) (163 atoms): 1,233 s on 16 vCPUs (AMD EPYC).", "searches for saddles and their ends with a learned potential, and not DFT, 3 runs (163 atoms): 21 to 356 s each on one shared H100.", "relaxations with a learned potential, and not DFT, 2 runs (161 to 163 atoms): 32 to 51 s each on one shared H100.", "checks of the proposed structures with the learned potential PET-MAD and D3(BJ), 2 runs (163 atoms): 33 to 438 s each on 8 vCPUs (AMD EPYC, Intel Xeon).", "search for the lowest product with the learned potential PET-MAD and D3(BJ) (163 atoms): 461 s on 16 vCPUs (Intel Xeon).", "single points of a molecule or a capped cluster in HSE06-D3(BJ), ωB97M-V, r²SCAN+rVV10, in a triple-zeta basis, in PySCF, 7 runs (2 to 21 atoms): 7 to 208 s each on 8 vCPUs (AMD EPYC, Intel Xeon).", "CCSD(T) of a molecule or a capped cluster in a triple-zeta basis, with MP2 in a quadruple-zeta one, in PySCF, 3 runs (2 to 17 atoms): 5 to 219 s each on 8 vCPUs (AMD EPYC, Intel Xeon).", "CCSD(T) of a molecule or a capped cluster in a triple-zeta basis, with MP2 in a quadruple-zeta one, in PySCF, 4 runs (19 to 21 atoms): 598 to 1,663 s each on 16 vCPUs (AMD EPYC, Intel Xeon)."]}